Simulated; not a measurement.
{"material": "amorphous Si₉₂O₈ at 2.261 g/cm³", "family": "covalent amorphous films", "design": {"base": "Si", "second": "O", "second_percent": 8, "third": null, "third_percent": 0, "fourth": null, "fourth_percent": 0, "packing": 96}, "nominal_atomic_percent": {"O": 8.0, "Si": 92.0}, "method": "One cell of this glass, which learned potentials quenched from the melt and DFT then relaxed. One cell's values scatter about the glass's. Springs hindered gas molecules from forming while it was hot, and where there is Si they also hinder any O from bonding to C or H. The density is an input. So fast a quench leaves far more dangling bonds than a real film has, and the composition may really crystallise or unmix. VASP then calculated the cells in r²SCAN+rVV10 at one k-point, without spin. A learned potential proposes how the ions follow a strain or a field, and directions in which it slides are pinned. That can leave one cell's modulus a fifth too high. The moduli are Voigt's averages, an upper bound. Neighbours are counted within 0.4 Å of the sum of their covalent radii but not across four-membered rings, and their means are over the atoms other than hydrogen. The mean bond length averages each kind of bond's median, and leaves out bonds to hydrogen. The formation energy is from the elements' crystals and molecules, with no correction. The electrons' responses are plain r²SCAN's. The spectrum is of independent electrons on a finer mesh, with the empty bands raised by HSE06's shift. The index is at 633 nm, from ε∞ in a finite field, with that spectrum's dispersion.", "check_against_measurements": {"summary": "Against measurements on deposited films, at their measured densities, this method's mean error, and its root-mean-square error in a change, were: Young's modulus 15% high and 31% (9 cases, and 4 with no value); index 31% high and 76% (10 cases, and 7 with no value); dielectric constant κ 4% low and 23% (13 cases, and 1 with no value). Over amorphous materials of all sorts, they were 1% high and 2% for 50 bond lengths, and 1% high and 13% for 53 coordination numbers. The index did no better than predicting no change. No formation energy or thermal conductivity was compared.", "properties": {"Young's modulus": {"bar": "missed, with an error in a change of 31%, against a bar of 22% and 143% for predicting no change", "least_change_taken_as_resolved": "37%"}, "dielectric constant κ": {"bar": "missed, with an error in a change of 23%, against a bar of 15% and 40% for predicting no change", "least_change_taken_as_resolved": "27%"}, "mean bond length": {"bar": "missed, with an error in a change of 2.7% among films, against a bar of 2% and 22% for predicting no change", "least_change_taken_as_resolved": "4%"}, "mean coordination number": {"bar": "missed, with an error in a change of 13% (15% among films), against a bar of 10% and 69% for predicting no change", "least_change_taken_as_resolved": "17%"}}, "failed": {"refractive index": "an error in a change of 76%, against a bar of 3.5% and 18% for predicting no change"}}, "atoms_in_the_cell": {"O": 8, "Si": 92}, "density_g_per_cm3": 2.261, "youngs_modulus_gpa": 111.43, "mean_coordination": 3.82, "mean_bond_length_angstrom": 2.307, "formation_energy_ev_per_atom": -0.061, "pressure_gpa": -1.044, "bulk_modulus_gpa": 72.663, "shear_modulus_gpa": 44.772, "hse06_gap_between_levels_at_gamma_ev": 0.381, "failures": ["It gave no response to a field. Its gap in r²SCAN is under 0.25 eV, which is too narrow for a finite field."], "structure_from_the_learned_potential": {"cubic_cell_side_angstrom": 12.582, "positions_angstrom": {"O": [[10.185, 5.19, 12.463], [11.223, 3.002, 11.506], [8.22, 7.758, 4.277], [0.484, 7.377, 12.396], [8.199, 11.177, 10.312], [2.137, 0.425, 6.956], [10.157, 2.844, 1.229], [9.897, 1.89, 3.688]], "Si": [[12.22, 9.547, 10.489], [2.822, 7.7, 10.185], [11.971, 5.134, 4.909], [11.933, 3.638, 6.76], [0.978, 9.079, 6.832], [5.163, 9.039, 3.664], [6.149, 6.556, 1.235], [4.176, 10.861, 4.796], [0.545, 4.43, 1.189], [8.911, 12.299, 6.14], [4.73, 0.999, 12.161], [6.555, 8.49, 11.057], [1.869, 3.537, 12.001], [0.017, 3.317, 10.604], [10.266, 6.174, 9.215], [10.711, 10.217, 12.164], [5.473, 4.883, 12.298], [11.845, 11.678, 1.069], [6.562, 3.2, 7.025], [1.266, 9.35, 3.323], [7.91, 5.105, 6.599], [6.185, 6.509, 9.791], [6.695, 6.919, 7.596], [3.353, 10.831, 8.931], [5.543, 11.551, 8.761], [1.961, 1.806, 3.938], [6.1, 1.195, 3.825], [9.56, 8.78, 1.02], [2.148, 0.352, 8.597], [7.982, 7.49, 12.561], [2.975, 8.621, 7.984], [10.927, 7.329, 2.313], [9.283, 2.409, 8.948], [3.001, 5.247, 6.475], [7.881, 12.345, 0.929], [2.34, 7.415, 2.536], [11.018, 3.847, 0.297], [9.374, 3.035, 2.65], [11.768, 1.199, 6.309], [4.788, 6.966, 4.574], [2.469, 1.364, 0.036], [9.114, 5.815, 11.352], [6.246, 5.546, 3.364], [0.147, 1.092, 9.789], [1.837, 10.607, 5.18], [11.614, 8.961, 3.88], [5.346, 2.899, 0.946], [0.43, 6.736, 1.309], [4.117, 5.768, 10.52], [10.12, 5.284, 3.44], [5.522, 1.096, 9.907], [4.643, 12.202, 2.871], [7.491, 9.232, 3.966], [5.623, 11.731, 0.736], [10.425, 0.605, 9.765], [4.447, 7.1, 6.842], [7.26, 10.081, 9.521], [7.204, 4.632, 10.738], [7.617, 10.388, 5.958], [1.229, 4.642, 8.009], [2.891, 5.49, 3.895], [3.282, 9.83, 11.001], [10.357, 8.075, 7.719], [11.768, 9.978, 8.187], [2.511, 0.386, 2.149], [1.037, 4.047, 3.491], [4.454, 8.196, 1.6], [1.326, 10.593, 11.83], [10.38, 0.562, 4.544], [9.207, 11.857, 11.423], [8.681, 10.531, 2.347], [10.738, 11.22, 3.194], [10.67, 12.136, 7.702], [1.204, 0.313, 5.602], [7.319, 2.005, 1.971], [3.714, 2.101, 8.836], [5.022, 9.642, 12.429], [1.373, 10.895, 1.592], [12.421, 5.526, 9.657], [0.605, 7.431, 10.767], [4.572, 3.942, 3.018], [0.613, 0.205, 11.886], [11.906, 7.587, 5.848], [7.067, 2.747, 9.304], [8.217, 6.096, 4.448], [9.879, 4.328, 7.792], [8.089, 8.852, 7.632], [4.243, 3.234, 6.776], [4.163, 2.331, 4.621], [2.795, 3.997, 9.806], [6.98, 1.07, 5.992], [5.724, 11.694, 6.433]]}}, "structure_relaxed_by_dft": {"cubic_cell_side_angstrom": 12.582, "positions_angstrom": {"O": [[10.2, 5.187, 12.484], [11.214, 3.007, 11.477], [8.19, 7.775, 4.3], [0.653, 7.448, 12.464], [8.208, 11.236, 10.265], [2.184, 0.431, 6.935], [10.195, 2.82, 1.228], [9.936, 1.922, 3.699]], "Si": [[12.218, 9.537, 10.543], [2.818, 7.699, 10.141], [11.935, 5.111, 4.905], [11.923, 3.66, 6.796], [0.958, 9.062, 6.837], [5.163, 9.079, 3.654], [6.151, 6.547, 1.227], [4.139, 10.871, 4.798], [0.563, 4.428, 1.161], [8.855, 12.444, 6.244], [4.737, 0.997, 12.14], [6.57, 8.498, 11.056], [1.866, 3.518, 11.984], [0.013, 3.281, 10.578], [10.27, 6.164, 9.231], [10.701, 10.217, 12.187], [5.493, 4.881, 12.269], [11.827, 11.672, 1.116], [6.532, 3.233, 7.013], [1.256, 9.34, 3.339], [7.92, 5.106, 6.574], [6.22, 6.499, 9.776], [6.721, 6.941, 7.568], [3.365, 10.823, 8.917], [5.549, 11.563, 8.743], [1.918, 1.781, 3.92], [6.062, 1.175, 3.797], [9.559, 8.772, 1.022], [2.167, 0.337, 8.58], [7.981, 7.48, 12.563], [2.981, 8.636, 7.949], [10.941, 7.315, 2.296], [9.239, 2.151, 8.465], [3.021, 5.25, 6.48], [7.889, 12.345, 0.923], [2.39, 7.41, 2.601], [11.04, 3.836, 0.289], [9.381, 3.027, 2.634], [11.744, 1.207, 6.38], [4.809, 7.006, 4.555], [2.478, 1.349, 0.02], [9.14, 5.803, 11.358], [6.228, 5.539, 3.357], [0.151, 1.054, 9.792], [1.81, 10.615, 5.19], [11.592, 8.957, 3.878], [5.327, 2.917, 0.948], [0.473, 6.732, 1.336], [4.137, 5.788, 10.488], [10.09, 5.297, 3.422], [5.556, 1.112, 9.882], [4.616, 12.193, 2.854], [7.497, 9.268, 4.002], [5.621, 11.726, 0.728], [10.422, 0.676, 9.813], [4.461, 7.115, 6.827], [7.273, 10.106, 9.522], [7.25, 4.604, 10.734], [7.641, 10.456, 5.973], [1.221, 4.679, 8.01], [2.865, 5.405, 3.94], [3.279, 9.824, 10.984], [10.364, 8.086, 7.752], [11.791, 9.977, 8.238], [2.503, 0.367, 2.126], [0.98, 4.025, 3.47], [4.463, 8.192, 1.592], [1.341, 10.567, 11.857], [10.337, 0.61, 4.62], [9.216, 11.866, 11.407], [8.678, 10.529, 2.353], [10.714, 11.256, 3.246], [10.663, 12.138, 7.778], [1.176, 0.326, 5.63], [7.307, 2.008, 1.977], [3.709, 2.101, 8.864], [5.019, 9.635, 12.411], [1.368, 10.865, 1.594], [12.434, 5.533, 9.7], [0.625, 7.43, 10.822], [4.568, 3.901, 3.074], [0.608, 0.187, 11.911], [11.886, 7.581, 5.851], [7.149, 2.734, 9.256], [8.198, 6.109, 4.438], [9.85, 4.318, 7.817], [8.105, 8.886, 7.625], [4.217, 3.214, 6.785], [4.115, 2.263, 4.648], [2.793, 4.007, 9.813], [6.886, 1.097, 5.967], [5.693, 11.69, 6.408]]}}, "run_times": ["melt and quenches on learned NEPs in LAMMPS, and an anneal on PET-MAD-S 1.6, 6 runs (100 atoms): 2,484 to 3,308 s each on 4 vCPUs (AMD EPYC).", "r²SCAN+rVV10 relaxation in VASP, 6 runs (100 atoms): 368 to 1,954 s each on 16 vCPUs (AMD EPYC).", "r²SCAN response to a field in VASP, with no result: 195 s on 16 vCPUs (AMD EPYC).", "r²SCAN+rVV10 elastic constants in VASP, 6 runs (100 atoms): 1,213 to 2,177 s each on 16 vCPUs (AMD EPYC, Intel Xeon).", "HSE06 levels in VASP, 4 runs (100 atoms): 141 to 361 s each on 16 vCPUs (AMD EPYC, Intel Xeon).", "r²SCAN optical spectrum in VASP, 4 runs (100 atoms): 528 to 1,384 s each on 16 vCPUs (AMD EPYC, Intel Xeon).", "r²SCAN response to a field in VASP, 3 runs (100 atoms): 1,619 to 2,551 s each on 16 vCPUs (AMD EPYC).", "r²SCAN+rVV10 force constants in VASP, 3 runs (100 atoms): 795 to 1,614 s each on 16 vCPUs (AMD EPYC, Intel Xeon)."]}